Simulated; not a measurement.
{"material": "amorphous SiO₂/largely crystalline HfO₂ with an oxide layer of 50% In and 50% Th", "family": "dipole layers between amorphous silica and largely crystalline hafnia", "design": {"dopant": "Th", "codopant": "In", "share": 50}, "added_cations_1e14_per_cm2": {"In": 3.63, "Th": 3.63}, "method": "Learned potentials made this structure. NEP89 quenched the two films, and PET-MAD relaxed them, and then, with every mass set to 25 u, melted the middle of the stack at 5000 K, held it at 3200 K for 4.5 ps, cooled it to 1400 K in 9 ps and then to 100 K, and relaxed it. r²SCAN at 500 eV (PAW, Γ point, dipole correction) then relaxed it for up to 12 steps, towards 0.12 eV/Å. Atoms tagged 0 stayed where the potentials put them, and those tagged 2 moved as one body. The undoped stacks' and crystalline oxides' values were calculated beforehand in the DFT code, with the same PAW files. A threshold shift is the vacuum step of a blank, which is the same stack with a layer of HfO₂, less this stack's.", "check_against_measurements": "This method missed its check: for six elements, differences between mean shifts were 0.32 V off, where 0.25 was allowed and predicting no change gives 0.44. That supports a large change's direction, and not its size. The other quantities are unchecked. No measured shift was compared for In. No measured shift was compared for Th.", "limits": "There is no silicon channel, gate metal or fixed charge, and the layer was put at the interface by hand. The potentials have no explicit long-range electrostatics. PET-MAD's energies favour large dipoles more than r²SCAN's do, so it probably exaggerates differences between layers. The slab's free faces can set its gap. The melt's height is fixed by an assumed volume for each oxide, which the added thickness mostly repeats.", "note": "This is one small glass. Its step scatters from glass to glass by 0.6 to 1.2 V, depending on the layer, so only the mean of many is a prediction. A state's shares are as the DFT code divides it among the atoms, and another division would give other shares.", "zero_of_the_shifts": "The blank only adds HfO₂ to HfO₂, which should shift nothing, yet its vacuum step lies 0.26 ± 0.05 V from that of the stack with no layer, for an unknown cause. So the zero of these shifts is unsure by about that much, and those from the blank were mostly more negative than the measured ones. This layer's mean shift is negative from the blank and positive from the stack with no layer, so the calculation doesn't show which way it moves a threshold.", "threshold_shift_of_all_cells_V": {"mean": -0.2, "standard_error": 0.065, "cells": 126, "mean_from_the_stack_with_no_layer": 0.063}, "r2SCAN": {"vacuum_step_hafnia_less_silica_eV": -1.953, "slab_gap_eV": 3.228, "highest_filled_state_shares": {"O": 0.95, "Si": 0.03, "Hf": 0.0, "Th": 0.0, "In": 0.01}, "lowest_empty_state_shares": {"O": 0.55, "Si": 0.06, "Hf": 0.07, "Th": 0.05, "In": 0.27}, "threshold_shift_V": 0.048, "largest_force_left_eV_per_angstrom": 0.26, "dopants": {"In": {"effective_coordination_number": 4.39, "oxygen_bond_angstrom": 2.094, "share_of_its_oxygens_on_Si": 0.8, "share_of_its_oxygens_on_Hf": 0.07}, "Th": {"effective_coordination_number": 6.64, "oxygen_bond_angstrom": 2.431, "share_of_its_oxygens_on_Si": 0.33, "share_of_its_oxygens_on_Hf": 0.67}}, "Si_O_Si_bridges": 39, "oxygens_on_one_Si": 18, "O_O_bonds": 0}, "structure_from_the_learned_potentials": {"cell_angstrom": [10.5, 10.5, 29.0], "elements": "O O O O O Si O Si O O O O Si O Si O Si O Si O O O O Si O Si Si Si O Si O O O Si O Si Si O Si Si O O Si O O Si O Si O O O O O O O Si Si O O O O Si O O O O O O Si O O Si O Hf O O O O Hf Hf O O Hf O O Hf O O Hf O Hf O O O O O Hf O Hf O O O O O O O Hf O O O Hf Hf Hf O O Hf O Hf Hf O O O Hf Hf Hf O O O O O O Hf Hf Hf O O Hf O O O O O O Hf O Th In In Th O Th O O O O O O O O O Th In O In O O", "tags": "0001011101010110011000000001011011100000001011011100110001011111101111011222212112112211212122221211222212212112211212122211112221121112111112121111111111111111111111", "positions_angstrom": [[1.98, 3.914, 7.843], [7.871, 2.614, 7.961], [5.545, 5.747, 6.465], [5.865, 8.324, 10.544], [4.013, 0.08, 5.884], [3.338, 9.2, 11.843], [3.999, 2.052, 9.978], [3.233, 1.487, 11.272], [9.98, 6.447, 5.083], [8.045, 3.979, 13.717], [4.756, 4.007, 8.232], [7.462, 0.142, 12.119], [0.583, 4.335, 8.572], [7.24, 10.034, 9.396], [4.899, 4.608, 14.705], [0.914, 9.46, 8.822], [7.845, 2.907, 6.346], [3.963, 0.232, 12.037], [2.197, 10.268, 9.37], [8.814, 4.104, 5.824], [8.344, 1.584, 5.51], [6.611, 7.559, 8.142], [1.002, 4.284, 5.429], [5.262, 9.753, 6.501], [1.362, 9.98, 6.308], [8.335, 0.04, 6.032], [10.143, 5.045, 5.923], [9.98, 7.13, 15.924], [5.351, 8.254, 5.877], [8.266, 10.367, 13.513], [1.071, 7.222, 15.442], [2.798, 0.661, 8.136], [0.859, 4.989, 10.034], [8.163, 0.128, 10.597], [2.004, 9.132, 12.764], [9.176, 7.733, 5.721], [5.084, 4.227, 6.663], [10.095, 8.07, 7.018], [2.203, 3.553, 6.255], [0.196, 9.522, 7.374], [6.27, 3.27, 6.095], [4.989, 9.603, 8.088], [5.857, 7.679, 12.041], [9.394, 0.018, 7.288], [8.519, 1.67, 10.314], [4.738, 3.512, 9.776], [2.123, 1.965, 5.95], [3.311, 4.302, 12.116], [9.489, 9.734, 10.707], [3.82, 4.589, 10.61], [6.756, 10.362, 6.372], [8.835, 9.25, 5.104], [4.59, 4.531, 13.114], [6.761, 6.292, 11.914], [10.26, 2.956, 8.745], [2.582, 0.539, 6.537], [6.294, 7.138, 6.594], [3.058, 9.143, 10.211], [7.734, 7.048, 5.914], [5.631, 3.222, 15.285], [8.541, 4.304, 10.074], [0.523, 5.003, 11.642], [10.094, 6.255, 12.04], [2.929, 2.699, 12.29], [1.832, 0.809, 10.636], [10.331, 5.324, 7.526], [6.092, 3.296, 10.571], [2.008, 5.197, 12.408], [8.736, 2.916, 9.3], [6.623, 8.215, 13.404], [3.7, 4.014, 5.846], [6.158, 8.868, 9.043], [3.516, 5.108, 15.352], [1.697, 7.43, 22.389], [5.194, 0.747, 23.917], [10.446, 1.061, 22.091], [5.193, 3.554, 23.855], [1.661, 2.452, 20.368], [8.697, 2.18, 22.384], [3.684, 0.248, 19.844], [4.374, 5.163, 19.403], [1.694, 0.748, 23.912], [3.194, 3.564, 19.562], [9.642, 0.85, 13.529], [5.198, 8.808, 23.863], [5.198, 7.431, 22.394], [1.439, 7.565, 20.312], [1.776, 10.427, 20.262], [3.447, 10.096, 23.489], [1.045, 0.141, 16.42], [10.448, 10.098, 23.487], [3.549, 1.493, 15.846], [3.446, 1.062, 22.097], [8.697, 5.995, 23.914], [5.192, 5.994, 23.917], [6.95, 8.839, 21.912], [1.882, 2.023, 16.828], [10.446, 6.314, 22.095], [6.741, 2.065, 19.38], [5.878, 7.396, 19.819], [1.695, 5.994, 23.91], [3.446, 6.314, 22.094], [1.693, 3.555, 23.85], [6.946, 6.315, 22.102], [8.871, 2.408, 15.913], [3.44, 3.584, 21.9], [10.444, 4.844, 23.479], [5.831, 0.015, 19.808], [10.446, 8.835, 21.909], [6.924, 3.898, 18.596], [10.388, 3.237, 19.731], [3.442, 4.844, 23.481], [5.195, 2.18, 22.388], [9.298, 5.024, 19.448], [7.387, 6.287, 17.526], [6.948, 10.097, 23.493], [4.914, 2.341, 20.233], [1.695, 2.179, 22.381], [7.213, 9.058, 19.611], [1.7, 8.806, 23.858], [8.695, 3.556, 23.853], [10.441, 3.585, 21.896], [5.457, 1.08, 15.837], [0.393, 6.396, 19.036], [0.274, 9.349, 19.931], [8.96, 10.195, 19.304], [6.944, 3.588, 21.902], [6.946, 1.065, 22.103], [8.698, 8.807, 23.866], [3.493, 9.102, 18.652], [6.063, 5.7, 15.059], [6.944, 4.845, 23.486], [7.369, 5.734, 19.359], [4.045, 7.017, 18.834], [8.666, 7.494, 20.112], [8.701, 0.748, 23.914], [1.812, 5.193, 16.241], [1.362, 4.796, 19.65], [0.534, 8.52, 18.134], [1.014, 3.435, 15.473], [0.106, 2.077, 18.085], [3.455, 8.838, 21.907], [7.172, 9.204, 17.642], [8.698, 7.434, 22.394], [8.873, 6.341, 14.982], [7.704, 4.32, 16.03], [7.402, 4.241, 11.745], [8.519, 7.026, 12.998], [9.123, 0.251, 16.961], [6.638, 1.421, 17.452], [2.426, 8.857, 16.629], [4.629, 7.293, 17.024], [9.17, 8.977, 13.411], [2.238, 6.579, 17.806], [10.479, 3.581, 12.192], [4.837, 9.671, 15.826], [8.6, 2.275, 20.22], [7.39, 0.091, 14.899], [9.259, 8.554, 16.173], [2.493, 3.848, 17.596], [6.459, 8.004, 15.875], [9.928, 2.894, 14.011], [4.27, 7.962, 12.374], [0.266, 9.916, 12.224], [3.218, 1.574, 18.474], [10.256, 5.91, 17.05]]}, "structure_after_r2SCAN": {"cell_angstrom": [10.5, 10.5, 29.0], "elements": "O O O O O Si O Si O O O O Si O Si O Si O Si O O O O Si O Si Si Si O Si O O O Si O Si Si O Si Si O O Si O O Si O Si O O O O O O O Si Si O O O O Si O O O O O O Si O O Si O Hf O O O O Hf Hf O O Hf O O Hf O O Hf O Hf O O O O O Hf O Hf O O O O O O O Hf O O O Hf Hf Hf O O Hf O Hf Hf O O O Hf Hf Hf O O O O O O Hf Hf Hf O O Hf O O O O O O Hf O Th In In Th O Th O O O O O O O O O Th In O In O O", "tags": "0001011101010110011000000001011011100000001011011100110001011111101111011222212112112211212122221211222212212112211212122211112221121112111112121111111111111111111111", "positions_angstrom": [[1.98, 3.914, 7.843], [7.871, 2.614, 7.961], [5.545, 5.747, 6.465], [5.707, 8.462, 10.473], [4.013, 0.08, 5.884], [3.269, 9.391, 11.943], [3.881, 2.125, 9.95], [3.106, 1.629, 11.252], [9.98, 6.447, 5.083], [7.678, 4.002, 13.608], [4.756, 4.007, 8.232], [7.328, 0.227, 11.914], [0.583, 4.335, 8.572], [7.283, 10.035, 9.282], [4.573, 4.908, 14.479], [0.914, 9.46, 8.822], [7.845, 2.907, 6.346], [3.878, 0.433, 12.075], [2.147, 10.322, 9.381], [8.814, 4.104, 5.824], [8.344, 1.584, 5.51], [6.611, 7.559, 8.142], [1.002, 4.284, 5.429], [5.262, 9.753, 6.501], [1.362, 9.98, 6.308], [8.335, 0.04, 6.032], [10.143, 5.045, 5.923], [9.638, 7.363, 15.536], [5.351, 8.254, 5.877], [8.134, 10.586, 13.309], [0.69, 7.546, 15.036], [2.798, 0.661, 8.136], [0.812, 5.072, 9.974], [8.141, 0.227, 10.469], [1.974, 9.444, 12.961], [9.176, 7.733, 5.721], [5.084, 4.227, 6.663], [10.095, 8.07, 7.018], [2.203, 3.553, 6.255], [0.196, 9.522, 7.374], [6.27, 3.27, 6.095], [4.989, 9.603, 8.088], [5.73, 7.796, 11.938], [9.394, 0.018, 7.288], [8.459, 1.792, 10.3], [4.631, 3.577, 9.768], [2.123, 1.965, 5.95], [3.088, 4.473, 11.954], [9.499, 9.884, 10.622], [3.611, 4.669, 10.447], [6.756, 10.362, 6.372], [8.835, 9.25, 5.104], [4.372, 4.799, 12.888], [6.636, 6.428, 11.767], [10.26, 2.956, 8.745], [2.582, 0.539, 6.537], [6.294, 7.138, 6.594], [2.957, 9.254, 10.333], [7.734, 7.048, 5.914], [5.136, 3.456, 15.061], [8.417, 4.431, 9.898], [0.348, 5.298, 11.515], [10.072, 6.695, 11.709], [2.717, 2.87, 12.209], [1.724, 0.898, 10.619], [10.331, 5.324, 7.526], [5.917, 3.374, 10.662], [1.807, 5.372, 12.315], [8.721, 2.998, 9.261], [6.58, 8.412, 13.196], [3.7, 4.014, 5.846], [6.165, 8.896, 8.993], [3.201, 5.506, 15.05], [1.345, 7.994, 21.952], [4.843, 1.312, 23.479], [10.095, 1.625, 21.653], [4.842, 4.119, 23.417], [1.342, 3.028, 19.961], [8.346, 2.744, 21.947], [3.315, 0.686, 19.435], [4.103, 5.688, 18.926], [1.343, 1.312, 23.474], [2.922, 4.068, 19.177], [9.477, 1.11, 13.314], [4.846, 9.372, 23.425], [4.846, 7.996, 21.956], [1.1, 8.136, 19.859], [1.401, 10.984, 19.851], [3.096, 10.66, 23.051], [0.687, 0.54, 15.991], [10.097, 10.662, 23.049], [3.171, 1.396, 15.737], [3.094, 1.626, 21.659], [8.345, 6.559, 23.477], [4.84, 6.558, 23.479], [6.599, 9.404, 21.474], [1.51, 2.402, 16.589], [10.095, 6.878, 21.657], [6.443, 2.384, 19.017], [5.346, 7.953, 19.549], [1.343, 6.558, 23.472], [3.094, 6.879, 21.657], [1.341, 4.119, 23.412], [6.594, 6.88, 21.664], [8.599, 2.66, 15.752], [3.088, 4.148, 21.462], [10.092, 5.408, 23.041], [5.441, 0.475, 19.445], [10.094, 9.399, 21.471], [6.591, 4.244, 18.211], [10.063, 3.771, 19.324], [3.091, 5.408, 23.043], [4.844, 2.744, 21.95], [8.862, 5.508, 19.093], [6.977, 6.668, 17.263], [6.596, 10.662, 23.055], [4.656, 2.891, 19.829], [1.344, 2.744, 21.943], [6.789, 9.464, 19.233], [1.348, 9.37, 23.42], [8.344, 4.12, 23.416], [10.09, 4.15, 21.458], [5.138, 1.369, 15.467], [-0.044, 6.932, 18.655], [-0.121, 9.93, 19.527], [8.479, 10.736, 18.97], [6.593, 4.153, 21.464], [6.595, 1.629, 21.665], [8.346, 9.371, 23.429], [3.09, 9.674, 18.115], [5.78, 5.922, 14.865], [6.593, 5.409, 23.048], [6.9, 6.076, 19.065], [3.524, 7.538, 18.446], [8.26, 7.992, 19.75], [8.35, 1.313, 23.476], [1.48, 5.613, 15.907], [0.96, 5.358, 19.25], [-0.105, 9.074, 17.767], [0.744, 3.773, 15.184], [-0.128, 2.446, 17.803], [3.104, 9.402, 21.469], [6.782, 9.604, 17.274], [8.346, 7.998, 21.957], [8.648, 6.442, 14.588], [7.369, 4.516, 15.846], [7.338, 4.399, 11.613], [8.442, 7.315, 12.678], [8.881, 0.4, 16.624], [6.205, 1.792, 17.084], [2.403, 9.464, 15.892], [4.196, 7.799, 16.65], [9.095, 9.228, 13.268], [1.802, 7.06, 17.423], [10.048, 4.027, 12.114], [4.611, 9.926, 15.172], [8.289, 2.804, 19.828], [7.224, 0.345, 14.645], [8.743, 8.672, 15.814], [2.151, 4.284, 17.257], [6.204, 8.246, 15.581], [9.639, 3.133, 13.886], [4.176, 8.114, 12.408], [0.224, 10.135, 12.174], [2.917, 2.115, 18.166], [9.902, 6.22, 16.727]]}, "run_times": ["melt and quench of 2 cells with the learned potential PET-MAD, 64 runs (166 atoms): 2,127 to 7,478 s each on 4 vCPUs (AMD EPYC, Intel Xeon).", "r²SCAN relaxation, 128 runs (166 atoms): 109 to 1,569 s each on 16 vCPUs (AMD EPYC, Intel Xeon).", "HSE06 single point, 4 runs (166 atoms): 486 to 1,029 s each on 16 vCPUs (AMD EPYC, Intel Xeon)."]}